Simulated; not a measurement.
{"formula": "SrGa12O19", "space_group": "P6_3/mmc", "property": "thermal expansion", "method": {"name": "harmonic phonons by finite displacements in r²SCAN", "program": "Our DFT code for the forces and phonopy 4.13 for the interpolation, with our own scripts for the force constants and sums", "known_error": "In our tests of r²SCAN, 11 of 136 crystals with a measured structure had an imaginary mode, and in 7 crystals whose lowest mode was at 20i to 73i cm⁻¹, VASP's lay within 9 cm⁻¹ of it."}, "notes": ["The remaining notes are on the crystal's structure and ground state.", "The gap in r²SCAN is typically 20 to 30% too narrow, by our tests."], "caution": "Some of these results are doubtful; see the notes after them.", "structure": {"cell": {"a": 5.799, "c": 22.778}, "sites": [["Sr", "2c", "1/3", "2/3", 0.25], ["Ga", "2a", 0, 0, 0], ["Ga", "2b", 0, 0, 0.25], ["Ga", "4f", "1/3", "2/3", 0.5273], ["Ga", "4f", "1/3", "2/3", 0.69], ["Ga", "12k", 0.1681, 0.3362, 0.1095], ["O", "4e", 0, 0, 0.1501], ["O", "4f", "1/3", "2/3", 0.0553], ["O", "6h", 0.8177, 0.6354, 0.25], ["O", "12k", 0.1554, 0.3108, 0.5526], ["O", "12k", 0.4955, 0.991, 0.1502]], "relaxed_in": "r²SCAN", "starting_structure": "a calculated one from the Materials Cloud three-dimensional crystals database, as copied in the data set Massive Atomic Diversity"}, "values": {"mean_linear_expansion_at_300_K_1e-6_per_K": null}, "ground_state": {"method": "r²SCAN", "program": "our DFT code", "energy_above_hull_meV_per_atom": 0, "magnetic_order": "none"}, "notes_on_the_results": {"notes": ["No expansion was calculated, since the quasi-harmonic approximation needs every phonon to be real.", "There are imaginary modes at 3 of the 4 wavevectors that were calculated. The lowest calculated mode is 54i cm⁻¹ at M. It has 98% of its kinetic energy on Ga, and moves the atoms mostly along c. Ga moves furthest. So the crystal would distort at 0 K, unless zero-point motion prevents it. Heat can make such a structure stable, which harmonic phonons can't show."]}, "run_times": {"this_property": ["Our DFT code, r²SCAN single point, 101 runs: from 35 s (64 atoms, 72 k-points) to 3.7 min (128 atoms, 36 k-points) on 16 vCPUs (AMD EPYC), summing to 4.3 h.", "Our DFT code, r²SCAN DFPT permittivity and Born charges with their ground state (64 atoms, 50 k-points, further k-points of its own for the field's response): 1.7 min on 16 vCPUs (AMD EPYC).", "phonopy, phonon spectrum and thermal properties from given force constants (64 atoms): 14 s on 4 vCPUs (AMD EPYC).", "phonopy, phonon density of states from given force constants (64 atoms): 4 s on 4 vCPUs (AMD EPYC).", "Together these used 70 vCPU-hours."]}}